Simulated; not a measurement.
{"formula": "NpTa2N5", "space_group": "Cmcm", "property": "relaxed structure and formation energy", "method": {"name": "r²SCAN", "program": "dft", "known_error": "On compounds of Pa to Cm in our tests, with or without rVV10, it missed over 50 measured formation enthalpies by 0.07 to 0.08 eV per atom and 147 volumes by 2.2% on average."}, "notes": ["A learned potential took the relaxation's first steps, and DFT finished it. No distortion of lower symmetry was looked for, except any that an order of spins or orbitals brings, so the crystal may be unstable against one.", "The values with spin–orbit coupling rest on a further run, with no atom moved and the spins started along c. All the others leave it out. With Pa to Cm we haven't tested the coupling's effect on the formation energy against measurement, and it can differ much between functionals and between programs.", "The hull is built from a list of measured and predicted phases of these elements, in the same method. Most of those were relaxed by a learned potential and then loosely by DFT, which in a few left the potential's cell as it was.", "In our tests the cohesive energies of 22 transition metals missed by 0.4 eV per atom on average, and a compound carries its elements' errors in proportion.", "In our tests the cohesive energies of Th to Cm missed by up to 1 eV per atom.", "A label such as N1 counts that element's sites, in the structure's order.", "The formation energy is relative to α-Np, bcc Ta and N₂ molecules.", "Our list of phases has no other structure of this formula, so none was compared.", "A partly filled 5f shell has several states in r²SCAN, and a calculation can end in one that is up to 0.1 eV per atom above the lowest, with another gap and another ranking of the magnetic orders.", "The moments on neptunium are the spins alone, without the orbital moment, which opposes the spin and is usually as large or larger. The real moments on neptunium, and their order, may be quite different, or they may vanish.", "Neptunium has no stable isotope, so this crystal is radioactive.", "r²SCAN can choose the wrong magnetic order, or give one to a crystal that really has none."], "structure": {"cell": {"a": 3.944, "b": 10.483, "c": 10.701}, "sites": [["Np", "4c", 0, 0.1898, 0.25], ["Ta", "8f", 0, 0.1345, 0.5631], ["N", "4c", 0, 0.7876, 0.25], ["N", "8f", 0, 0.0451, 0.1106], ["N", "8f", 0, 0.3061, 0.0688]], "relaxed_in": "r²SCAN", "before_relaxation": {"source": "a calculated one from the Alexandria database", "space_group": "Cmcm", "cell": {"a": 3.997, "b": 10.41, "c": 10.826}, "sites": [["Np", "4c", 0, 0.1999, 0.25], ["Ta", "8f", 0, 0.1332, 0.5564], ["N", "4c", 0, 0.7736, 0.25], ["N", "8f", 0, 0.0452, 0.112], ["N", "8f", 0, 0.3112, 0.0718]]}}, "values": {"formation_energy_eV_per_atom": -1.271, "energy_above_hull_meV_per_atom": 80, "cohesive_energy_eV_per_atom": 6.8, "band_gap_eV": 0.69, "gap_is_direct": false, "least_direct_gap_eV": 0.82, "density_g_per_cm3": 10.04, "volume_Å3_per_atom": 13.83, "magnetic_order": "antiferromagnetic", "kind_of_order_is_decided_in_this_method": true, "net_moment_μB_per_formula_unit": 0.0, "formation_energy_with_spin_orbit_eV_per_atom": -1.287, "band_gap_with_spin_orbit_eV": 0.61, "dimensions_of_bonding": 3, "is_polar": false, "nearest_neighbours_Å": {"Ta–N": 1.95, "Np–N": 2.13}, "neighbours": {"Np": "6 N (2 at 2.13, 2 at 2.22 and 2 at 2.29 Å) and 6 Ta (4 at 3.36 and 2 at 3.40 Å)", "Ta": "6 N at 1.95 to 2.29 Å, 3 Ta (1 at 3.13 and 2 at 3.40 Å) and 3 Np (2 at 3.36 and 1 at 3.40 Å)", "N1": "2 Ta at 2.16 Å and 2 Np at 2.22 Å", "N2": "2 Ta at 1.95 and 2.08 Å and 1 Np at 2.13 Å", "N3": "3 Ta (2 at 2.07 and 1 at 2.29 Å) and 1 Np at 2.29 Å"}, "shortest_distances_of_other_pairs_Å": {"Np–Np": 3.94}, "lowest_mixture_of_other_formulas": [{"formula": "NpTaN3", "space_group": "Pnma", "share_of_atoms": 0.625, "formation_energy_eV_per_atom": -1.481, "structure_is_by_analogy": true}, {"formula": "Ta3N5", "space_group": "Cmcm", "share_of_atoms": 0.333, "formation_energy_eV_per_atom": -1.274, "structure_is_from": "the Materials Project"}, {"formula": "N2", "space_group": "Pa-3", "share_of_atoms": 0.042, "formation_energy_eV_per_atom": -0.016, "structure_is_from": "the Materials Project"}], "energy_above_that_mixture_meV_per_atom": 80}, "notes_on_the_results": {"notes": ["Through its 6 N, Np shares edges with 6 Ta, and corners with 2 Np (Np–N–Np 125°) and 2 Ta. Through its 6 N, Ta shares edges with 3 Np and 3 Ta, and corners with 1 Np and 3 Ta (Ta–N–Ta 136 to 145°).", "Its gap is called direct or indirect in the zone of the magnetic cell, which is twice as large as the crystal's primitive cell and folds its bands. r²SCAN puts the filled 5f levels of neptunium too high and the empty ones too low, so the real gap may be much wider than r²SCAN's."]}, "run_times": {"relaxation_and_ground_state": ["The learned potential PET-OMat, first guess at the structure, which DFT may not use (16 atoms): 14 s on 4 vCPUs (AMD EPYC).", "r²SCAN single point, 2 runs (16 atoms): 24 s (180 k-points, light settings) and 54 s (48 k-points, spin-polarised) on 4 vCPUs (Intel Xeon).", "r²SCAN single point, 40 runs (spin-polarised): from 18 s (16 atoms, 160 k-points, light settings) to 8.5 min (32 atoms, 80 k-points, light settings) on 16 vCPUs, summing to 79 min.", "r²SCAN relaxation, 7 runs (spin-polarised): from 37 s (16 atoms, 80 k-points, 5 steps) to 7.6 min (32 atoms, 48 k-points, 11 steps) on 16 vCPUs (Intel Xeon), summing to 36 min.", "r²SCAN single point with band energies, 4 runs (32 atoms, spin-polarised): from 70 s (40 k-points, bands at 16 k-points) to 3.4 min (90 k-points, bands at 125 k-points) on 16 vCPUs (Intel Xeon), summing to 9.1 min.", "r²SCAN+SOC single point with band energies (32 atoms, 40 k-points, bands at 16 k-points): 9.2 min on 16 vCPUs (Intel Xeon).", "Together these used 35 vCPU-hours."]}}